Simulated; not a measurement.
{"formula": "KLi2UBr6", "space_group": "C2/c", "property": "Bader charges", "method": {"name": "r²SCAN+U (U = 1 eV on uranium), with Bader's analysis of the density", "program": "our DFT code", "known_error": "In our tests on over 100 crystals, our DFT code's and VASP's mean charges of an element differed by 0.01 e in the median, and by about 0.3 e at most, in perchlorates, where our DFT code's match a calculation with all the electrons."}, "notes": ["A Bader charge is not an oxidation state: in a salt it's usually smaller, and in an alloy it also counts how the atoms share the space.", "Our own script averages the atoms' charges, and gives any maximum of the density on a bond between two like atoms of a non-metal or metalloid to those atoms.", "The values leave out spin–orbit coupling.", "The remaining notes are on the crystal's structure and ground state.", "The ground state's moments on uranium are the spins alone, without the orbital moments that spin–orbit coupling brings. The real moments on uranium, and their order, may be quite different, or they may vanish.", "In our tests on UO₂, CeO₂ and CeF₃, the gap in r²SCAN+U was about 1 to 3 eV too narrow (against the measured gaps in Chen and Kaltsoyannis, J. Phys. Chem. C 126, 11426, 2022; Lukens et al., Chemical Science, 2023; and Itoh et al., Journal of Luminescence, 2009).", "With spin–orbit coupling a gap in r²SCAN+U is usually too narrow, so it needn't be nearer the real one than the gap without.", "r²SCAN+U can choose the wrong magnetic order, or give one to a crystal that really has none."], "caution": "The crystal's structure or ground state is in some doubt; see the notes after the results.", "structure": {"cell": {"a": 14.973, "b": 13.137, "c": 8.187, "beta": 114.97}, "sites": [["K", "4e", 0, 0.0929, 0.25], ["Li", "8f", 0.1984, 0.4287, 0.1227], ["U", "4e", 0, 0.728, 0.25], ["Br", "8f", 0.1064, 0.2734, 0.1392], ["Br", "8f", 0.1181, 0.1047, 0.6953], ["Br", "8f", 0.1482, 0.4273, 0.7817]], "relaxed_in": "r²SCAN+U (U = 1 eV on uranium)", "starting_structure": "a calculated one from the Alexandria database"}, "values": {"mean_charges_e": {"K": 0.86, "Li": 0.9, "U": 2.04, "Br": -0.78}, "mean_basin_volumes_Å3": {"K": 22.2, "Li": 4.0, "U": 23.2, "Br": 45.5}}, "ground_state": {"method": "r²SCAN+U", "program": "our DFT code", "energy_above_hull_meV_per_atom": 55, "magnetic_order": "ferromagnetic", "kind_of_order_is_decided_in_this_method": false}, "notes_on_the_results": {"notes": ["The basins leave out 11% of the cell, where the density is under 0.001 electrons per bohr³.", "The remaining notes are on the crystal's structure and ground state.", "The magnetic order is undecided, since the lowest states are too close to rank with confidence."]}, "run_times": {"this_property": ["Our DFT code, r²SCAN+U single point with Bader charges (20 atoms, 60 k-points, spin-polarised): 92 s on 16 vCPUs (Intel Xeon)."]}}